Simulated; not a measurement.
{"step": "CH3O* → HCHO* + H*", "face": "Pt(111)", "about": "Part of a network of reactions for the thermal atomic layer deposition of Pt on itself. The slab was cut from the crystal at rev-vdW-DF2's lattice (a = 3.954 Å), and is 6.8 Å thick, with its lowest 50% of atoms held. In rev-vdW-DF2's tests of this slab with Cl, CO and an adatom, a finer k-mesh than the energies' moved an energy of adsorption by up to 0.02 eV (1.5%), a wider cell (where the site was the same) by 0.03 eV (1.7%), and more held layers by 0.04 eV (2.7%), where the percentages are of those energies' mean size.", "method": "Plane-wave PAW DFT in our DFT code. rev-vdW-DF2 made the structures and vibrations, from starts that learned potentials proposed, and r²SCAN+rVV10, optB88-vdW and RPBE are single points on those structures. optB88-vdW is close kin to rev-vdW-DF2, so their agreement shows little, and RPBE has no dispersion, so it binds large fragments too weakly. A star marks what is adsorbed. Each fragment is alone in its cell on a clean face, where a film that grows is crowded and rough. Energies are electronic, with no zero-point energy unless they say so. The slab is Pt76, with its lowest 38 atoms held, in a cell of 1.29 nm² by 25 Å, with a dipole correction. Its k-mesh is 2×2 shifted for structures and 3×3 shifted for energies, which are extrapolated from a Gaussian smearing of 0.2 eV. Each energy had a search for lower electronic states. rev-vdW-DF2's also tested for a magnet, and the other methods have spin only where it found one. Wavenumbers are with the slab held still, so by the reduced mass the stretch of a bond to one of its atoms is too low, by up to about half where that atom is much the lighter. Reactants and products are each at their lowest found, and apart, from runs that aren't among those timed here. Atoms count as bonded within 1.22 times the sum of their covalent radii plus 0.1 Å, and hollows of different stacking aren't told apart.", "search": "The learned potential PET-MAD began 18 scans and 40 guesses with the bonds half made, and refined the lowest, which it also tried at 24 other places. Another learned potential climbed from 32 copies of the lowest tops. DFT tried 2 of the lowest paths, and a lower one may exist. Moves between sites and conformers are taken to be faster than the step. One calculator jumped between all these structures, which is the likely cause of any warning on its trajectory's energy.", "known_errors": ["Against 15 barriers of small molecules on Ru, Rh, Ir and NiAl, derived from measurements (three are those of functionals that match molecular beams, one of them RPBE), the mean absolute error was 0.41 eV (46% of the mean size) in rev-vdW-DF2, 0.50 (55%) in r²SCAN+rVV10, 0.35 (39%) in optB88-vdW and 0.16 (18%) in RPBE. On average rev-vdW-DF2 put the 7 from the gas 0.56 eV (77%) too low, the 5 splittings on the surface 0.29 eV (31%) too low and the 3 recombinations 0.28 eV (22%) too high. In rev-vdW-DF2, 29 differences between them of over 0.2 eV (0.87 on average) were 58% off, and 86% had the right sign. So rev-vdW-DF2 missed our pass mark (0.2 eV and 25%, with differences under 50% off and 85% right in sign). RPBE met it. Trends between faces are barely tested. No measured case had a halogen, a precursor or a large ligand, or was on Mo or a silicide.", "A random 162 steps were searched again on PET-MAD alone, about three times as hard and from another seed. In rev-vdW-DF2 its top was over 0.1 eV lower (about 14% of a typical barrier) in 24, and that much higher in 11. Only 10 of the lower ones were converged saddles that lead to the products, and those were at most 0.5 eV lower.", "As a test of the program alone, VASP made r²SCAN+rVV10 single points on the same structures for 1099 steps of smaller fragments without spin. Its barriers differed from our DFT code's by a mean 0.004 eV (0.6% of their mean size), and by at most 0.03."], "outcome": "The top is a saddle that was converged on DFT's forces, with a negative curvature along its mode. DFT relaxations from its two sides gave the structures before and after it. Those could stop at 0.05 eV/Å, so either may be a shelf and no true minimum.", "top_above_the_reactants_eV": {"rev-vdW-DF2": 0.24, "r²SCAN+rVV10": 0.35, "optB88-vdW": 0.25, "RPBE": 0.12, "range": "0.23 eV, 96% of their mean size (0.11 eV without RPBE)"}, "reaction_energy_eV": {"rev-vdW-DF2": -0.39, "r²SCAN+rVV10": -0.46, "optB88-vdW": -0.3, "RPBE": -0.31, "range": "0.16 eV, 44% of their mean size (0.16 eV without RPBE)", "signs": "agree"}, "rates": {"about": "By transition-state theory, at kT/h over the highest in free energy of the top and the two sides, with no tunnelling, diffusion or count of equivalent paths. Where two fragments meet, a constant is per site, and is to be multiplied by both coverages. The adsorbate's atoms vibrate harmonically on a rigid slab, with imaginary modes and those under 50 cm⁻¹ raised to that, which understates the entropy of what is loosely bound.", "°C": [200, 300, 400], "forward": {"rev-vdW-DF2_zero_point_change_to_the_top_eV": -0.17, "rev-vdW-DF2_prefactor_over_the_top_at_300_°C_per_s": "3.7e+12", "log10_rate_constant_per_s": {"rev-vdW-DF2": [11.8, 12.0, 12.1], "r²SCAN+rVV10": [10.7, 11.0, 11.3], "optB88-vdW": [11.7, 11.9, 12.0], "RPBE": [13.0, 13.0, 13.0], "range": [2.3, 2.0, 1.7], "range_without_RPBE": [1.1, 1.0, 0.8]}}, "backward": {"rev-vdW-DF2_zero_point_change_to_the_top_eV": -0.01, "rev-vdW-DF2_prefactor_over_the_top_at_300_°C_per_s": "2.6e+13", "log10_rate_constant_per_s": {"rev-vdW-DF2": [6.7, 7.9, 8.8], "r²SCAN+rVV10": [4.9, 6.4, 7.5], "optB88-vdW": [7.6, 8.6, 9.4], "RPBE": [8.8, 9.7, 10.3], "range": [3.9, 3.3, 2.8], "range_without_RPBE": [2.7, 2.2, 1.9]}}}, "in_rev-vdW-DF2": {"apart": {"CH3O*": "O to 3 Pt", "HCHO*": "C to 1 Pt; O to 2 Pt", "H*": "H to 3 Pt"}, "along_the_path": {"before": {"eV_against_the_top_on_the_structures_mesh": -0.18, "parting_C1–H2_Å": 1.11, "bonded": "O to 1 Pt"}, "top": {"eV_against_the_top_on_the_structures_mesh": 0.0, "parting_C1–H2_Å": 1.55, "bonded": "H to 1 Pt; O to 1 Pt"}, "after": {"eV_against_the_top_on_the_structures_mesh": -0.31, "parting_C1–H2_Å": 3.13, "bonded": "H to 1 Pt; O to 1 Pt"}}, "at_the_top": {"bonds_to_the_slab_Å": {"H2–Pt(s)": [1.66], "O5–Pt(s)": [2.1]}, "own_bonds_Å": {"C1–H3": 1.1, "C1–H4": 1.11, "C1–O5": 1.28}, "bader_charge_e": -0.12, "bader_charges_e": {"C1": 0.74, "H2": -0.02, "H3": 0.07, "H4": 0.08, "O5": -0.99}, "work_function_eV": {"clean": 5.95, "with_it": 5.48}, "d_band_centre_of_the_bonded_atoms_when_clean_eV": -2.18, "largest_move_of_a_slab_atom_Å": 0.09, "wavenumbers_cm-1": "609i 99 145 212 295 370 535 772 1041 1160 1293 1445 1643 2865 2966", "structure_Å": "C1 0.00 0.00 2.59; H2 -1.29 0.09 1.72; H3 0.27 1.06 2.43; H4 -0.58 -0.25 3.49; O5 0.75 -0.93 2.13; Pt(s) -1.46 0.26 0.08; Pt(s) 1.16 -0.87 0.08"}}, "run_times": ["a search for a fragment's poses with the learned potential PET-MAD (81 atoms): 177 s on 16 vCPUs (AMD EPYC).", "a search for a step's saddles with the learned potential PET-MAD (81 atoms): 1,228 s on 16 vCPUs (AMD EPYC).", "rev-vdW-DF2 search for a saddle and its ends in our DFT code, with the learned potential PET-MAD choosing the steps (81 atoms): 1,915 s on 16 vCPUs (AMD EPYC).", "rev-vdW-DF2 relaxation of a slab in our DFT code (76 atoms): 85 s on 16 vCPUs (Intel Xeon).", "rev-vdW-DF2 single point on a slab in our DFT code, with a search for lower electronic states, 3 runs (76 to 81 atoms): 26 to 932 s each on 16 vCPUs (AMD EPYC, Intel Xeon).", "r²SCAN+rVV10 single point on a slab in our DFT code, with a search for lower electronic states, 2 runs (76 to 81 atoms): 201 to 292 s each on 16 vCPUs (AMD EPYC).", "optB88-vdW single point on a slab in our DFT code, with a search for lower electronic states, 2 runs (76 to 81 atoms): 66 to 106 s each on 16 vCPUs (AMD EPYC).", "RPBE single point on a slab in our DFT code, with a search for lower electronic states, 2 runs (76 to 81 atoms): 88 to 159 s each on 16 vCPUs (Intel Xeon).", "searches for saddles and their ends with a learned potential, and not DFT (81 atoms): 5 s on one shared H100.", "rev-vdW-DF2 force constants of an adsorbate by finite differences in our DFT code (81 atoms): 1,383 s on 16 vCPUs (Intel Xeon)."]}